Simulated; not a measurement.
{"formula": "C14H19NO2", "space_group": "P2_1", "property": "electric field gradients and quadrupole couplings", "method": {"name": "r²SCAN+rVV10", "program": "dft", "known_error": "In our tests on 74 crystals, 83 quadrupole couplings of various elements lay typically 10% from the measured ones, and within 25% four times in five, though small ones can be far off."}, "notes": ["The gradients are for atoms at rest. Vzz is the tensor's principal value of largest size. A coupling is the size of eQVzz/h, for the isotope's tabulated quadrupole moment Q (Stone, IAEA, INDC(NDS)-0833, 2021). A site's number counts its element's sites in the structure's order.", "Our tests had no ²H, and no ¹⁴N in a molecule. Where water or a CH₃, NH₃ or NH₄ group turns, a measured coupling is an average, and can be far smaller.", "The remaining notes are on the crystal's structure and ground state.", "In a crystal of molecules, the gap in r²SCAN+rVV10 was typically 35 to 45% narrower than by G₀W₀ in our tests."], "caution": "Some of these results are doubtful; see the notes after them.", "values": {"sites": {"C1": {"Vzz_1e21_V_per_m2": 0.39, "asymmetry": 0.92}, "C2": {"Vzz_1e21_V_per_m2": 2.23, "asymmetry": 0.62}, "C3": {"Vzz_1e21_V_per_m2": 0.57, "asymmetry": 0.59}, "C4": {"Vzz_1e21_V_per_m2": 2.64, "asymmetry": 0.17}, "C5": {"Vzz_1e21_V_per_m2": 2.09, "asymmetry": 0.89}, "C6": {"Vzz_1e21_V_per_m2": 3.06, "asymmetry": 0.11}, "C7": {"Vzz_1e21_V_per_m2": 3.2, "asymmetry": 0.06}, "C8": {"Vzz_1e21_V_per_m2": 0.46, "asymmetry": 0.1}, "C9": {"Vzz_1e21_V_per_m2": 0.82, "asymmetry": 0.94}, "C10": {"Vzz_1e21_V_per_m2": 2.11, "asymmetry": 0.4}, "C11": {"Vzz_1e21_V_per_m2": 2.58, "asymmetry": 0.38}, "C12": {"Vzz_1e21_V_per_m2": -3.1, "asymmetry": 0.07}, "C13": {"Vzz_1e21_V_per_m2": 3.51, "asymmetry": 0.67}, "C14": {"Vzz_1e21_V_per_m2": 3.01, "asymmetry": 0.35}, "H1": {"Vzz_1e21_V_per_m2": 2.71, "asymmetry": 0.03, "isotope": "2H", "quadrupole_coupling_size_MHz": 0.187, "highest_NQR_line_MHz": 0.142}, "H2": {"Vzz_1e21_V_per_m2": 2.87, "asymmetry": 0.08, "isotope": "2H", "quadrupole_coupling_size_MHz": 0.198, "highest_NQR_line_MHz": 0.153}, "H3": {"Vzz_1e21_V_per_m2": 2.85, "asymmetry": 0.03, "isotope": "2H", "quadrupole_coupling_size_MHz": 0.197, "highest_NQR_line_MHz": 0.149}, "H4": {"Vzz_1e21_V_per_m2": 2.8, "asymmetry": 0.02, "isotope": "2H", "quadrupole_coupling_size_MHz": 0.194, "highest_NQR_line_MHz": 0.146}, "H5": {"Vzz_1e21_V_per_m2": 2.78, "asymmetry": 0.03, "isotope": "2H", "quadrupole_coupling_size_MHz": 0.192, "highest_NQR_line_MHz": 0.145}, "H6": {"Vzz_1e21_V_per_m2": 2.88, "asymmetry": 0.06, "isotope": "2H", "quadrupole_coupling_size_MHz": 0.199, "highest_NQR_line_MHz": 0.152}, "H7": {"Vzz_1e21_V_per_m2": 2.87, "asymmetry": 0.02, "isotope": "2H", "quadrupole_coupling_size_MHz": 0.198, "highest_NQR_line_MHz": 0.15}, "H8": {"Vzz_1e21_V_per_m2": 2.88, "asymmetry": 0.06, "isotope": "2H", "quadrupole_coupling_size_MHz": 0.199, "highest_NQR_line_MHz": 0.152}, "H9": {"Vzz_1e21_V_per_m2": 2.84, "asymmetry": 0.03, "isotope": "2H", "quadrupole_coupling_size_MHz": 0.196, "highest_NQR_line_MHz": 0.149}, "H10": {"Vzz_1e21_V_per_m2": 2.92, "asymmetry": 0.07, "isotope": "2H", "quadrupole_coupling_size_MHz": 0.202, "highest_NQR_line_MHz": 0.155}, "H11": {"Vzz_1e21_V_per_m2": 2.8, "asymmetry": 0.03, "isotope": "2H", "quadrupole_coupling_size_MHz": 0.194, "highest_NQR_line_MHz": 0.147}, "H12": {"Vzz_1e21_V_per_m2": 2.81, "asymmetry": 0.04, "isotope": "2H", "quadrupole_coupling_size_MHz": 0.194, "highest_NQR_line_MHz": 0.148}, "H13": {"Vzz_1e21_V_per_m2": 2.63, "asymmetry": 0.01, "isotope": "2H", "quadrupole_coupling_size_MHz": 0.182, "highest_NQR_line_MHz": 0.137}, "H14": {"Vzz_1e21_V_per_m2": 2.86, "asymmetry": 0.09, "isotope": "2H", "quadrupole_coupling_size_MHz": 0.198, "highest_NQR_line_MHz": 0.153}, "H15": {"Vzz_1e21_V_per_m2": 2.88, "asymmetry": 0.06, "isotope": "2H", "quadrupole_coupling_size_MHz": 0.199, "highest_NQR_line_MHz": 0.152}, "H16": {"Vzz_1e21_V_per_m2": 2.74, "asymmetry": 0.02, "isotope": "2H", "quadrupole_coupling_size_MHz": 0.189, "highest_NQR_line_MHz": 0.143}, "H17": {"Vzz_1e21_V_per_m2": 3.09, "asymmetry": 0.18, "isotope": "2H", "quadrupole_coupling_size_MHz": 0.214, "highest_NQR_line_MHz": 0.17}, "H18": {"Vzz_1e21_V_per_m2": 3.41, "asymmetry": 0.17, "isotope": "2H", "quadrupole_coupling_size_MHz": 0.236, "highest_NQR_line_MHz": 0.187}, "H19": {"Vzz_1e21_V_per_m2": 2.55, "asymmetry": 0.05, "isotope": "2H", "quadrupole_coupling_size_MHz": 0.176, "highest_NQR_line_MHz": 0.134}, "O1": {"Vzz_1e21_V_per_m2": -14.1, "asymmetry": 0.36, "isotope": "17O", "quadrupole_coupling_size_MHz": 8.73, "highest_NQR_line_MHz": 2.56}, "O2": {"Vzz_1e21_V_per_m2": 16.1, "asymmetry": 0.99, "isotope": "17O", "quadrupole_coupling_size_MHz": 9.96, "highest_NQR_line_MHz": 2.64}, "N": {"Vzz_1e21_V_per_m2": -6.6, "asymmetry": 0.37, "Vzz_axis": "at 89° to the line to its nearest atom, an H", "isotope": "14N", "quadrupole_coupling_size_MHz": 3.26, "highest_NQR_line_MHz": 2.75}}}, "structure": {"cell": {"a": 8.151, "b": 9.436, "c": 8.677, "beta": 110.59}, "sites": [["C", "2a", 0.023, 0, 0.4123], ["C", "2a", 0.0596, 0.5688, 0.4786], ["C", "2a", 0.1684, 0.6937, 0.2256], ["C", "2a", 0.2009, 0.2144, 0.1407], ["C", "2a", 0.2032, 0.6501, 0.5262], ["C", "2a", 0.2208, 0.0751, 0.0976], ["C", "2a", 0.249, 0.3244, 0.0588], ["C", "2a", 0.3018, 0.6883, 0.7029], ["C", "2a", 0.2834, 0.7063, 0.4059], ["C", "2a", 0.2886, 0.0467, 0.9749], ["C", "2a", 0.3164, 0.298, 0.9352], ["C", "2a", 0.3373, 0.1578, 0.8932], ["C", "2a", 0.4444, 0.2073, 0.6637], ["C", "2a", 0.4638, 0.6338, 0.4393], ["H", "2a", 0.0136, 0.8846, 0.4201], ["H", "2a", -0.0033, 0.5459, 0.3483], ["H", "2a", 0.0389, 0.5293, 0.7169], ["H", "2a", 0.0449, 0.7498, 0.2009], ["H", "2a", 0.1631, 0.025, 0.4513], ["H", "2a", 0.1491, 0.2374, 0.2374], ["H", "2a", 0.1367, 0.5837, 0.1896], ["H", "2a", 0.1844, -0.0123, 0.16], ["H", "2a", 0.2168, 0.6938, 0.7757], ["H", "2a", 0.2353, 0.4331, 0.0922], ["H", "2a", 0.2335, 0.7384, 0.1458], ["H", "2a", 0.367, 0.7906, 0.7104], ["H", "2a", 0.3143, 0.8184, 0.4351], ["H", "2a", 0.3055, 0.9379, 0.9422], ["H", "2a", 0.3518, 0.3839, 0.871], ["H", "2a", 0.4052, 0.6112, 0.7624], ["H", "2a", 0.4272, 0.435, 0.4906], ["H", "2a", 0.4419, 0.0195, 0.7657], ["H", "2a", 0.4542, 0.1517, 0.4314], ["O", "2a", 0.4104, 0.3351, 0.6476], ["O", "2a", 0.4481, 0.4882, 0.4013], ["N", "2a", 0.4099, 0.1224, 0.774]], "relaxed_in": "r²SCAN+rVV10", "starting_structure": "a measured one from the Crystallography Open Database"}, "ground_state": {"method": "r²SCAN+rVV10", "program": "dft", "energy_above_hull_meV_per_atom": 137, "magnetic_order": "none"}, "notes_on_the_results": {"notes": ["By Löwdin's projections, N's p orbital along the axis of Vzz holds 1.58 electrons, and the two across it 1.24 each on average. These counts move charge from anions to cations, so they compare only between sites with like neighbours, and to about 0.03 electron. In our tests such counts followed large changes of a gradient, but not always those of about 10%.", "Where the asymmetry is near 1, Vzz's sign and axis say little.", "The remaining notes are on the crystal's structure and ground state.", "Its volume ends 6% smaller than in the measured structure from which it began. The calculation leaves out thermal and zero-point expansion."]}, "run_times": {"this_property": ["r²SCAN+rVV10 single point with electric field gradients (72 atoms, 72 k-points): 23 s on 16 vCPUs (AMD EPYC).", "r²SCAN+rVV10 single point (72 atoms, 72 k-points): 37 s on 16 vCPUs (AMD EPYC).", "Together these used 16 vCPU-minutes."]}}